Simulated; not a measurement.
{"formula": "BaAuIn2", "space_group": "Cmcm", "property": "plasma frequency and Fermi velocity", "method": {"name": "r²SCAN", "program": "The DFT code and BoltzTraP2 26.3.1", "known_error": "In our tests on 28 metals, its plasma frequencies missed the measured ones by 13% in the median and were mostly too high, most of all in the magnets Fe and FeSn, at 1.7 and 2.6 times the measured."}, "notes": ["BoltzTraP2 interpolated the bands from 1060 irreducible k-points. The sums over the Fermi surface are at 300 K, without spin–orbit coupling. The plasma frequency is Drude's, unscreened. All electrons are taken to have one mean free path λ, which isn't calculated. Correlations that make electrons heavier are left out."], "structure": {"cell": {"a": 4.576, "b": 12.557, "c": 7.996}, "sites": [["Ba", "4c", 0, 0.0513, 0.25], ["Au", "4c", 0, 0.7738, 0.25], ["In", "8f", 0, 0.339, 0.0572]], "relaxed_in": "r²SCAN", "starting_structure": "a calculated one from the Alexandria database"}, "values": {"plasma_frequency_eV": 3.92, "rms_fermi_velocity_1e5_m_per_s": 6.09, "resistivity_times_mean_free_path_1e-16_ohm_m2": 20.8, "lowest_plasma_frequency_eV": 3.31, "highest_plasma_frequency_eV": 4.33, "resistivity_times_mean_free_path_along_best_axis_1e-16_ohm_m2": 17.6, "resistivity_times_mean_free_path_along_worst_axis_1e-16_ohm_m2": 28.1}, "ground_state": {"method": "r²SCAN", "program": "dft", "energy_above_hull_meV_per_atom": 28, "magnetic_order": "none"}, "notes_on_the_results": {"notes": ["The plasma frequency is 4.33 eV along c, 4.05 along a and 3.31 along b, with a root mean square of 3.92. On their own k-mesh, these sums have 0.46 states per eV and atom at the Fermi level.", "The resistivity times λ is 17.6 × 10⁻¹⁶ Ω m² along c, 19.3 along a and 28.1 along b, with a harmonic mean of 20.8."]}, "run_times": {"this_property": ["r²SCAN single point with band energies (8 atoms, 240 k-points, bands at 70 k-points): 25 s on 4 vCPUs (AMD EPYC).", "r²SCAN single point with band energies, 6 runs (8 atoms, 240 k-points): from 14 s (bands at 320 k-points) to 26 s (bands at 1,060 k-points) on 16 vCPUs (AMD EPYC), summing to 1.8 min.", "BoltzTraP2, band interpolation and Boltzmann transport, 4 runs (8 atoms, 5 bands): from 6 s (171 irreducible k-points) to 12 s (1,060 irreducible k-points) on 4 vCPUs (AMD EPYC), summing to 35 s.", "Together these used 32 vCPU-minutes."]}}